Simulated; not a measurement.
{"defect": "Zn in place of Hf", "place": "0.1 Å into the amorphous In₃GaZn₂O₈ from interface 1, amorphous In₃GaZn₂O₈ under amorphous HfO₂", "stack": "amorphous HfO₂ on amorphous In₃GaZn₂O₈", "series": ["Zn on the Hf site of amorphous HfO₂ in a stack of amorphous HfO₂ on amorphous In₃GaZn₂O₈, by its depth at interface 1, amorphous In₃GaZn₂O₈ under amorphous HfO₂"], "model": "The clean cell has 260 atoms and is 11.0 × 11.0 Å in the plane. It repeats 14 Å of amorphous In₃GaZn₂O₈ and 12 Å of amorphous HfO₂, with no vacuum. The periodic stack has 14 Å of amorphous In₃GaZn₂O₈ and 12 Å of amorphous HfO₂, with two abrupt interfaces and no hydrogen. Both glasses were melted and quenched together, with walls to keep their cations from mixing, on the learned potential NEP89, and then annealed on the learned potential PET-MAD, while a restraint kept the layers from polarising along the normal. This one was chosen from 8 that r²SCAN relaxed, by their energies, gaps, built-in fields and odd coordinations. It was quenched as InGaZnO₄, and In then replaced half of the Ga, evenly in depth and on the sites with more neighbours. r²SCAN aged it by keeping whichever of 812 local disturbances lowered it, and relaxed its atoms and its period at a fixed area. The glass rearranged on that replacement, with atoms moving by up to 2.3 Å, so a site may have other neighbours than in the InGaZnO₄ stack. The disorder of so small a cell leaves a built-in field of about 0.4 V/nm in the amorphous In₃GaZn₂O₈, in r²SCAN. It is one model of many possible local structures.", "method": "Plane-wave PAW DFT in our DFT code, with waves that fade out about a cutoff of 510 eV and end at 561, the one k-point (¼, ¼, ¼) and 0.01 eV of Gaussian smearing. The meta-GGA r²SCAN and the screened hybrid HSE06 each relaxed all the atoms, at a fixed lattice. The learned potential PET-MAD, which knows no charge, relaxed 42 starts near this site and proposed 16 forms. Rough neutral single points, and then the relaxed states' orbitals, suggested which charges could be stable with the Fermi level between about -0.4 and 3.9 eV on HSE06's scale below. No charge past ±4 was tried, nor past ±2 in a cell that differs from the clean one only by an O atom or an added H. r²SCAN relaxed the likeliest forms, and some that were built by rule, with the charge +4, +3, +2, +1, 0, −1 or −2. In each charge that it held, it also relaxed any new form among the lowest two that another learned potential found from those forms and 32 or more distortions. That search had two rounds, whose starts and forms are counted together, repeats included. The second had more and other distortions, and handed up to twice as many forms to r²SCAN. HSE06 relaxed the lowest of them and further starts, with the charge 0, −1 or −2. Each charge's lowest state was then solved again, in every functional, with a free spin and a search for lower electronic states. A charge counts only if it stays at the defect. Its periodic images are removed by this study's own solution of Komsa and Pasquarello's model, with a Gaussian charge and a fitted dipole between layers of calculated permittivity, lined up at the far atoms. As a check, HSE06 relaxed each state again in a cell of twice the area, without that search. A layer's band edges are calculated apart, in the same functional on a k-mesh, and lined up by the potential at its inner atoms. They are the bulk material's, and lack a thin layer's confinement, though a monolayer's are those of the lone sheet. A crystal's have r²SCAN's shift from spin–orbit coupling, which nothing else has, and a glass's lie in the tails of its bands. No energy has vibrations or temperature.", "known_errors": "Against 10 measured levels of dangling bonds at Si and SiC under SiO₂, HSE06 was 0.58 eV off on average (28% of the gap). That failed our check, as it did no better between like cases than predicting no change. On Si its +1/0 levels were on average 0.31 eV too low (28%), and its 0/−1 levels 0.13 eV too high (12%). On SiC those of a C adatom over a second-layer C, which may not be the measured centre, were 2.01 eV too high (62%). Against 46 measured levels of main-group defects in bulk crystals, placed in the middle of such stacks' channels, HSE06 gave a value for 43, and was 0.13 eV off on average (7% of the gap). That missed our marks, but beat predicting no change between like cases. Against 24 measured levels of transition metals placed likewise, HSE06 was 0.18 eV off on average (13% of the gap). That passed our check. Against 9 measured levels in insulators, which are less surely assigned, HSE06 gave a value for 7, and was 0.54 eV off on average (8% of the insulator's calculated gap), mostly too low. That missed our marks, but beat predicting no change between like cases. Against 36 measured valence offsets at insulators, HSE06 was 0.73 eV off on average (36% of their size), mostly too low. That missed our marks, but beat predicting no change between like cases. HSE06's isotropic hyperfine couplings were a median of 22% from 9 measured ones. That missed our marks, but beat predicting no change between like cases. A 4×4 k-mesh moved r²SCAN's formation energies of seven defects by up to 0.03 eV (about 1%) in a stack on Si that is 12 Å wide, and a Si vacancy's by 0.18 eV (about 5%) in one of 11 Å. The search for forms had one round unless the method says two, and it can miss a lower one, above all in a glass. After one round, a harder search put some charge over 0.1 eV lower in r²SCAN in 18 of 70 random defects, by 0.55 eV on average (19% of those formation energies) and up to 1.3. After two, a third round did so in 8 of 50 others, by 0.47 eV on average (23% of those formation energies) and up to 1.0. A state with fewer than two unpaired electrons had our DFT code's light search for lower electronic states, and its standard one lowered none of 180 such states. In 139 defects, VASP's r²SCAN levels on the same structures differed by 0.02 eV on average (0.8% of the first layer's HSE06 gap).", "notes": ["In HSE06's charge 0 the stack's own anions have bonded to each other (O88–O193), which takes two holes. A level that makes such a bond may be the stack's own, and the search reaches it beside only some defects.", "A level within about 1 eV of an edge of amorphous In₃GaZn₂O₈ may be that of a carrier which the glass traps by itself, beside the defect."], "conventions": "Edges, levels and orbitals count from each functional's own valence edge of amorphous In₃GaZn₂O₈, where that layer comes nearest to the defect. A formation energy has the Fermi level there, and exchanges atoms with hcp Zn and hcp Hf. A solid element has its r²SCAN structure, a dense k-mesh, and no spin unless it's Cr, Mn, Fe, Co or Ni. A hybrid's energy for a metal is a doubtful zero, as the program often warned there of an unstable state, and its search lowered Co and Ni by 0.1 to 0.3 eV an atom. Atoms keep their numbers in the clean stack. The near atoms' places count from the defect's centre, with z across the layers. Each is at its periodic image nearest that, so a bond may cross the cell's edge. An IAO charge is an atom's charge in our DFT code's intrinsic atomic orbitals. A distortion includes any shift of whole layers against each other, which so small a cell can exaggerate.", "the_site_in_the_clean_stack_in_HSE06": {"atoms": [{"atom": "Hf144", "bonds_angstrom": ["O 1.996", "O 2.029", "O 2.116", "O 2.122", "O 2.146", "O 2.235"], "iao_charge": 1.52}]}, "band_edges_eV": {"HSE06": {"amorphous In₃GaZn₂O₈": {"valence": 0.0, "conduction": 2.26}, "amorphous HfO₂": {"valence": -0.41, "conduction": 5.14}}, "HISS": {"amorphous In₃GaZn₂O₈": {"valence": 0.0, "conduction": 3.19}, "amorphous HfO₂": {"valence": -0.46, "conduction": 5.9}}, "TASK": {"amorphous In₃GaZn₂O₈": {"valence": 0.0, "conduction": 2.07}, "amorphous HfO₂": {"valence": -0.58, "conduction": 4.73}}, "r²SCAN": {"amorphous In₃GaZn₂O₈": {"valence": 0.0, "conduction": 1.18}, "amorphous HfO₂": {"valence": -0.51, "conduction": 3.94}}}, "lowest held charges as the Fermi level rises through the gap of amorphous In₃GaZn₂O₈": {"HSE06": ["0", "−2"], "HISS": ["0", "−2"], "TASK": ["0", "−2"], "r²SCAN": ["0", "−2"]}, "charge_transition_levels": [{"charges": "0/−1", "eV": {"HSE06": 1.83, "HISS": 2.38, "TASK": 0.57, "r²SCAN": 0.66}, "against amorphous In₃GaZn₂O₈": {"in the gap": ["HSE06", "HISS", "TASK", "r²SCAN"]}, "in_HSE06": {"both_charges_can_be_the_lowest": false, "mass_weighted_distortion_angstrom_root_u": 13.2, "note": "The two charges differ in their bonds, so the distortion and any relaxation energy include that rebonding, which may have a barrier.", "note_on_the_distortion": "Its largest move is O199's, about 9 Å from the defect, and may be a rearrangement of the stack's own. The atoms within 5 Å of the defect give 4.6 Å√u.", "from the edges of amorphous In₃GaZn₂O₈, eV": {"over_valence": 1.83, "under_conduction": 0.43}, "from the edges of amorphous HfO₂, eV": {"over_valence": 2.25, "under_conduction": 3.31}, "eV in a cell of twice the area": 1.78}}, {"charges": "0/−2", "eV": {"HSE06": 1.44, "HISS": 1.91, "TASK": 0.35, "r²SCAN": 0.48}, "against amorphous In₃GaZn₂O₈": {"in the gap": ["HSE06", "HISS", "TASK", "r²SCAN"]}, "in_HSE06": {"both_charges_can_be_the_lowest": true, "mass_weighted_distortion_angstrom_root_u": 16.1, "note": "The two charges differ in their bonds, so the distortion and any relaxation energy include that rebonding, which may have a barrier.", "note_on_the_distortion": "Its largest move is O199's, about 9 Å from the defect, and may be a rearrangement of the stack's own. The atoms within 5 Å of the defect give 7.9 Å√u.", "from the edges of amorphous In₃GaZn₂O₈, eV": {"over_valence": 1.44, "under_conduction": 0.82}, "from the edges of amorphous HfO₂, eV": {"over_valence": 1.85, "under_conduction": 3.7}, "eV in a cell of twice the area": 1.42}}, {"charges": "−1/−2", "eV": {"HSE06": 1.05, "HISS": 1.43, "TASK": 0.12, "r²SCAN": 0.31}, "against amorphous In₃GaZn₂O₈": {"in the gap": ["HSE06", "HISS", "TASK", "r²SCAN"]}, "in_HSE06": {"both_charges_can_be_the_lowest": false, "mass_weighted_distortion_angstrom_root_u": 5.8, "note": "The two charges differ in their bonds, so the distortion and any relaxation energy include that rebonding, which may have a barrier.", "from the edges of amorphous In₃GaZn₂O₈, eV": {"over_valence": 1.05, "under_conduction": 1.21}, "from the edges of amorphous HfO₂, eV": {"over_valence": 1.46, "under_conduction": 4.09}, "at the fixed atoms of charge −1": {"vertical_level_eV": 2.73, "relaxation_energy_eV": 1.68}, "eV in a cell of twice the area": 1.07}}], "U = E(q+1) + E(q−1) − 2E(q), in eV, by q": {"−1": {"HSE06": -0.78, "HISS": -0.95, "TASK": -0.45, "r²SCAN": -0.35}}, "charge_states": [{"charge": "0", "formation_energy_eV": {"HSE06": 8.32, "HISS": 8.81, "r²SCAN": 8.52}, "in_HSE06": {"net_spin_moment_mu_B": 0, "atoms": [{"atom": "Zn261", "bonds_angstrom": {"O237": 1.991, "O113": 2.017, "O91": 2.126, "O212": 2.144, "O128": 2.18}, "iao_charge": 1.52}, {"atom": "O117", "bonds_angstrom": {"Zn57": 1.993, "Hf174": 2.0, "Hf164": 2.0}, "bond_angles_degrees": [104.9, 124.6, 127.7], "iao_charge": -0.89, "iao_charge_in_the_clean_stack": -0.9}, {"atom": "Hf178", "bonds_angstrom": {"O242": 1.924, "O113": 2.048, "O137": 2.056, "O88": 2.152, "O97": 2.184, "O193": 2.296, "O252": 2.409}, "iao_charge": 1.47, "iao_charge_in_the_clean_stack": 1.48}], "new_bonds_angstrom": {"Zn57–O113": 2.11, "O88–O193": 1.45, "O91–Zn261": 2.13, "O113–Zn261": 2.02, "O128–Zn261": 2.18, "O212–Zn261": 2.14, "O237–Zn261": 1.99}, "broken_bonds_angstrom": {"O117–Hf178": 3.23}, "largest_move_of_a_host_atom_angstrom": {"within 5 Å": 0.99, "beyond": 0.27}, "included_correction_for_periodic_images_eV": -0.02, "near_atoms_angstrom": {"Zn261": [0.0, 0.0, 0.0], "O237": [-0.4, 1.94, -0.24], "O113": [-1.83, -0.72, 0.45], "O91": [1.29, -1.67, -0.26], "O212": [-0.11, -0.38, -2.11], "O128": [1.32, 0.46, 1.68], "In2": [2.03, -0.79, -2.05], "O195": [2.64, 1.05, -1.05], "In15": [1.17, 2.64, -1.35], "Zn57": [-2.82, 0.96, 1.25], "Hf178": [-1.59, -1.81, 2.16], "O193": [-1.45, 0.36, 2.9], "Zn51": [-2.85, -1.3, -1.2], "Hf143": [3.04, 1.36, 1.11], "O242": [-0.56, -3.22, 1.35], "Ga12": [-1.2, 0.32, -3.43], "O97": [0.22, -1.48, 3.34], "O88": [-2.14, -0.54, 3.81], "O117": [-4.26, 0.01, 2.26], "O137": [-3.48, -2.61, 2.27], "O252": [-1.71, -3.37, 4.0], "Hf174": [-5.21, -1.62, 1.62], "Hf164": [-4.06, 0.66, 4.15]}}, "change of HSE06's formation energy in a cell of twice the area, eV": 0.01, "higher_forms_without_the_electronic_search": {"r²SCAN": [{"eV_higher": 0.58, "net_spin_moment_mu_B": 0, "new_bonds_angstrom": {"Zn60–O213": 2.22, "O91–O128": 1.48, "O91–Hf143": 2.19, "O91–Zn261": 2.08, "O113–Zn261": 1.94, "O128–Hf172": 2.4, "O136–Hf147": 2.35, "O193–Zn261": 2.16, "O212–Zn261": 2.11, "O237–Zn261": 1.9}, "broken_bonds_angstrom": {"In2–O91": 2.77, "Zn48–O90": 3.12, "O91–Hf147": 4.09, "O129–Hf159": 2.91, "Hf170–O229": 3.05}}, {"eV_higher": 0.96, "net_spin_moment_mu_B": 0, "new_bonds_angstrom": {"O91–Zn261": 2.07, "O113–O193": 1.49, "O128–Zn261": 2.09, "O193–Zn261": 2.01, "O212–Zn261": 2.21, "O237–Zn261": 1.97}, "broken_bonds_angstrom": {"O117–Hf178": 3.18, "Hf179–O193": 3.74}}]}}, {"charge": "−1", "formation_energy_eV": {"HSE06": 10.15, "HISS": 11.19, "r²SCAN": 9.18}, "in_HSE06": {"net_spin_moment_mu_B": 1, "atoms": [{"atom": "Zn261", "bonds_angstrom": {"O237": 1.994, "O113": 2.005, "O91": 2.124, "O212": 2.164, "O128": 2.199}, "iao_charge": 1.52}, {"atom": "O88", "bonds_angstrom": {"Hf178": 2.108, "Hf164": 2.209, "Hf163": 2.217}, "bond_angles_degrees": [95.3, 123.0, 141.7], "iao_charge": -0.55, "iao_charge_in_the_clean_stack": -0.76}, {"atom": "O193", "bonds_angstrom": {"Zn57": 2.009, "Hf179": 2.11, "Hf178": 2.21}, "bond_angles_degrees": [92.7, 113.7, 145.4], "iao_charge": -0.81, "iao_charge_in_the_clean_stack": -0.89}, {"atom": "Hf159", "bonds_angstrom": {"O131": 2.039, "O198": 2.101, "O129": 2.107, "O64": 2.111, "O140": 2.15, "O217": 2.22}, "iao_charge": 1.56, "iao_charge_in_the_clean_stack": 1.59}, {"atom": "O199", "bonds_angstrom": {"Hf175": 2.084, "Hf180": 2.099, "Hf142": 2.311}, "bond_angles_degrees": [95.3, 128.0, 128.9], "iao_charge": -0.81, "iao_charge_in_the_clean_stack": -0.78}], "new_bonds_angstrom": {"Zn57–O113": 2.19, "O91–Zn261": 2.12, "O92–Hf180": 2.36, "O113–Zn261": 2.0, "O128–Zn261": 2.2, "Hf142–O199": 2.31, "O212–Zn261": 2.16, "O237–Zn261": 1.99}, "broken_bonds_angstrom": {"Hf159–O199": 3.7}, "largest_move_of_a_host_atom_angstrom": {"within 5 Å": 0.65, "beyond": 1.2}, "hirshfeld_spins": {"O88": 0.57, "O193": 0.34}, "hyperfine_couplings_MHz": [{"atom": "O88", "isotope": "O-17", "isotropic": -61.3, "principal_values": [-261.3, 38.4, 38.9]}, {"atom": "O193", "isotope": "O-17", "isotropic": -74.1, "principal_values": [-194.8, -14.1, -13.3]}, {"atom": "O221", "isotope": "O-17", "isotropic": -2.8, "principal_values": [-9.2, 0.4, 0.4]}, {"atom": "O252", "isotope": "O-17", "isotropic": -3.8, "principal_values": [-8.7, -1.4, -1.2]}], "included_correction_for_periodic_images_eV": 0.06, "near_atoms_angstrom": {"Zn261": [0.02, 0.02, 0.0], "O113": [-1.8, -0.74, 0.35], "O237": [-0.37, 1.96, -0.25], "O91": [1.32, -1.64, -0.28], "O212": [-0.09, -0.36, -2.13], "O128": [1.42, 0.43, 1.64], "O193": [-1.27, 0.45, 2.61], "In2": [2.04, -0.77, -2.06], "O195": [2.68, 1.08, -1.06], "Zn57": [-2.65, 1.06, 1.28], "Hf178": [-1.62, -1.68, 2.16], "In15": [1.21, 2.67, -1.35], "Zn51": [-2.84, -1.3, -1.22], "O242": [-0.52, -3.14, 1.41], "Hf143": [3.11, 1.38, 1.12], "Hf179": [0.63, 0.84, 3.44], "Ga12": [-1.19, 0.33, -3.45], "O97": [0.2, -1.47, 3.37], "O129": [2.56, 2.27, 3.13], "O88": [-2.3, -0.87, 3.98], "Hf163": [-0.81, -1.93, 5.24], "Hf164": [-3.96, 0.58, 4.11], "O140": [1.46, 2.14, 5.56], "Hf159": [3.5, 2.52, 4.99], "O198": [5.33, 1.8, 4.25], "O131": [3.69, 1.07, 6.41], "O64": [4.6, 4.27, 4.53], "O217": [2.98, 4.02, 6.55], "Hf180": [-4.73, 5.43, 5.95], "Hf142": [-3.02, 3.99, 8.32], "O199": [-5.15, 4.01, 7.44], "Hf175": [4.04, 3.64, 8.42]}}, "change of HSE06's formation energy in a cell of twice the area, eV": -0.05, "higher_forms_without_the_electronic_search": {"r²SCAN": [{"eV_higher": 0.05, "net_spin_moment_mu_B": 1, "new_bonds_angstrom": {"Zn57–O113": 2.19, "O91–Zn261": 2.13, "O113–Zn261": 2.01, "O128–Zn261": 2.17, "O212–Zn261": 2.16, "O237–Zn261": 2.0}}]}}, {"charge": "−2", "formation_energy_eV": {"HSE06": 11.2, "HISS": 12.63, "r²SCAN": 9.49}, "in_HSE06": {"net_spin_moment_mu_B": 0, "atoms": [{"atom": "Zn261", "bonds_angstrom": {"O237": 1.993, "O113": 1.997, "O91": 2.115, "O212": 2.213}, "bond_angles_degrees": [75.4, 90.5, 91.8, 105.0, 106.2, 145.9], "iao_charge": 1.52}, {"atom": "Hf159", "bonds_angstrom": {"O131": 2.037, "O129": 2.086, "O198": 2.096, "O64": 2.105, "O140": 2.162, "O217": 2.268}, "iao_charge": 1.55, "iao_charge_in_the_clean_stack": 1.59}, {"atom": "O199", "bonds_angstrom": {"Hf175": 2.071, "Hf180": 2.104, "Hf142": 2.308}, "bond_angles_degrees": [95.7, 128.1, 129.2], "iao_charge": -0.81, "iao_charge_in_the_clean_stack": -0.78}], "new_bonds_angstrom": {"Zn57–O113": 2.23, "O91–Zn261": 2.12, "O92–Hf180": 2.42, "O113–Zn261": 2.0, "Hf142–O199": 2.31, "O212–Zn261": 2.21, "O237–Zn261": 1.99}, "broken_bonds_angstrom": {"Hf159–O199": 3.69}, "largest_move_of_a_host_atom_angstrom": {"within 5 Å": 0.36, "beyond": 1.2}, "included_correction_for_periodic_images_eV": 0.17, "near_atoms_angstrom": {"Zn261": [-0.02, 0.01, 0.03], "O237": [-0.34, 1.95, -0.27], "O113": [-1.83, -0.79, 0.29], "O91": [1.3, -1.61, -0.28], "O212": [-0.09, -0.36, -2.15], "O128": [1.56, 0.37, 1.68], "O193": [-1.11, 0.47, 2.36], "In2": [2.03, -0.75, -2.06], "Zn57": [-2.58, 1.09, 1.23], "O195": [2.71, 1.09, -1.08], "Hf178": [-1.68, -1.61, 2.18], "In15": [1.24, 2.67, -1.35], "Zn51": [-2.84, -1.31, -1.26], "O242": [-0.54, -3.1, 1.44], "Hf143": [3.16, 1.39, 1.12], "Ga12": [-1.18, 0.34, -3.46], "O97": [0.14, -1.49, 3.41], "O129": [2.62, 2.32, 3.12], "O140": [1.5, 2.14, 5.58], "Hf159": [3.55, 2.5, 4.98], "O198": [5.35, 1.76, 4.21], "O131": [3.7, 1.05, 6.4], "O64": [4.68, 4.23, 4.58], "O217": [2.99, 4.03, 6.56], "Hf180": [-4.77, 5.39, 5.92], "Hf142": [-3.02, 4.0, 8.31], "O199": [-5.17, 4.01, 7.45], "Hf175": [4.04, 3.65, 8.42]}}, "change of HSE06's formation energy in a cell of twice the area, eV": -0.03, "higher_forms_without_the_electronic_search": {"r²SCAN": [{"eV_higher": 0.47, "net_spin_moment_mu_B": 0, "new_bonds_angstrom": {"In21–O251": 2.33, "O91–Zn261": 2.01, "O92–Hf180": 2.33, "O113–Zn261": 1.93, "O128–Hf172": 2.19, "O131–Hf175": 2.36, "Hf142–O199": 2.24, "Hf143–O237": 2.19, "Hf179–O237": 2.8, "O212–Zn261": 2.09, "O237–Zn261": 1.91}, "broken_bonds_angstrom": {"In9–O121": 2.77, "In21–O237": 4.39, "Zn42–O218": 2.53, "O131–Hf165": 3.26, "O140–Hf179": 2.94, "Hf159–O199": 3.69, "Hf179–O187": 3.15}}]}}], "to_add_to_HSE06's_formation_energies_eV": {"with Hf from amorphous HfO₂ that is in equilibrium with the element O": -10.39}, "charges_tried_and_not_held": {"r²SCAN": {"+4": "a hole lay in the stack's own filled states, wholly or in part", "+3": "a hole lay in the stack's own filled states, wholly or in part", "+2": "a hole lay in the stack's own filled states, wholly or in part", "+1": "a hole lay in the stack's own filled states, wholly or in part"}}, "agreement_of_the_functionals": {"formation_energies_of_one_sign": "3 of 3"}, "run_times": ["r²SCAN relaxation in our DFT code, 20 runs (260 atoms): 135 to 1,822 s each on 16 vCPUs (AMD EPYC, AMD EPYC 9755, Intel Xeon, Intel Xeon 6975P-C).", "search of the defect's forms with the learned potential PET-MAD, 2 runs (260 atoms): 185 to 257 s each on 16 vCPUs (Intel Xeon).", "r²SCAN single point with a search for lower states in our DFT code, 4 runs (260 atoms): 194 to 307 s each on 32 vCPUs (AMD EPYC, Intel Xeon).", "r²SCAN rough single points on the proposed forms in our DFT code, 4 runs (260 atoms): 59 to 679 s each on 16 vCPUs (AMD EPYC, Intel Xeon).", "relaxations with a learned potential, and not DFT, 6 runs (260 atoms): 8 to 15 s each on one shared H100.", "HSE06 relaxation in our DFT code (260 atoms): 35 s on one H200.", "HSE06 single point with a search for lower states in our DFT code (260 atoms): 1,199 s on 32 vCPUs (AMD EPYC).", "HSE06 relaxation in our DFT code, 4 runs (260 atoms): 465 to 3,341 s each on 32 vCPUs (AMD EPYC, Intel Xeon).", "HSE06 single point with a search for lower states in our DFT code, 4 runs (260 atoms): 61 to 265 s each on one H100.", "HISS single point with a search for lower states in our DFT code, 3 runs (260 atoms): 80 to 98 s each on one H100.", "HISS single point with a search for lower states in our DFT code (260 atoms): 1,479 s on 32 vCPUs (AMD EPYC).", "TASK single point with a search for lower states in our DFT code, 3 runs (260 atoms): 19 to 26 s each on one H100.", "TASK single point with a search for lower states in our DFT code (260 atoms): 177 s on 32 vCPUs (AMD EPYC).", "r²SCAN relaxation in our DFT code (260 atoms): 16 s on one H100.", "HSE06 relaxation in our DFT code, 4 runs (520 atoms): 41 to 118 s each on one H100."]}